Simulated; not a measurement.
{"formula": "VSbO5", "space_group": "C2/c", "property": "band gap under pressure", "method": {"name": "r²SCAN, from cells of slightly less and more volume with the shape and atoms relaxed, at 0 K", "program": "dft", "known_error": "In our tests of r²SCAN on nine mostly stiff crystals without moments, the gap's dE/d ln V was on average 1.0 eV from the measured one and its dE/dP 7 meV per GPa, though a soft crystal's error per GPa can be many times that."}, "notes": ["The slopes leave out spin–orbit coupling, which can change them.", "The remaining notes are on the crystal's structure and ground state.", "In our tests on thirteen oxides of pentavalent V, the gap in r²SCAN was from 13% narrower than the measured one to 30% wider, and more often wider."], "caution": "Some of these results are doubtful; see the notes after them.", "values": {"gap_slope_with_pressure_meV_per_GPa": 11.4, "gap_slope_with_log_volume_eV": -0.7, "least_direct_gap_slope_with_log_volume_eV": -0.7, "hydrostatic_bulk_modulus_GPa": 61.4}, "structure": {"cell": {"a": 7.085, "b": 8.637, "c": 7.204, "beta": 113.9}, "sites": [["V", "4e", 0, 0.3366, 0.25], ["Sb", "4a", 0, 0, 0], ["O", "4e", 0, 0.9219, 0.25], ["O", "8f", 0.0769, 0.2147, 0.1091], ["O", "8f", 0.202, 0.4481, 0.406]], "relaxed_in": "r²SCAN", "starting_structure": "a calculated one, made by putting other elements into a structure from the Materials Project or the Crystallography Open Database and relaxing it with the learned potential PET-OMat"}, "ground_state": {"method": "r²SCAN", "program": "dft", "energy_above_hull_meV_per_atom": 0, "band_gap_eV": 2.36, "band_gap_with_spin_orbit_eV": 2.36, "magnetic_order": "none"}, "notes_on_the_results": {"notes": ["With 2% less and more volume (steps of 0.02 in ln V), and the shape and atoms relaxed, the pressure changes by +1.20 and −1.26 GPa, which is a bulk modulus of 61.4 GPa. Each 1% of volume changes a by 0.80%, b by 0.10% and c by 0.34%, and the angles too.", "The r²SCAN gap changes by +13 meV when squeezed and by −15 meV when stretched, so dE/d ln V is −0.70 eV and dE/dP is 11.4 meV per GPa.", "The gap stays direct, so the least direct gap has nearly the same slope.", "Its elastic constants didn't settle whether the structure is mechanically stable, and these results are for it with its symmetry kept.", "A slope of under 1 eV in the volume is within the method's error, so even its sign is unsure."]}, "run_times": {"this_property": ["r²SCAN relaxation in a fixed cell, 9 runs (14 atoms, 245 k-points): from 13 s (2 steps) to 24 s (5 steps) on 16 vCPUs (AMD EPYC), summing to 3.0 min.", "r²SCAN single point with band energies, 3 runs (14 atoms): from 13 s (48 k-points, bands at 49 k-points) to 14 s (45 k-points, bands at 61 k-points) on 4 vCPUs (AMD EPYC), summing to 41 s.", "Together these used 50 vCPU-minutes."]}}